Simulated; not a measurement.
{"formula": "ZrTi2Al3", "space_group": "Cmmm", "property": "plasma frequency and Fermi velocity", "method": {"name": "r²SCAN", "program": "The DFT code and BoltzTraP2 26.3.1", "known_error": "In our tests on 28 metals, its plasma frequencies missed the measured ones by 13% in the median and were mostly too high, most of all in the magnets Fe and FeSn, at 1.7 and 2.6 times the measured."}, "notes": ["BoltzTraP2 interpolated the bands from 452 irreducible k-points. The sums over the Fermi surface are at 300 K, without spin–orbit coupling. The plasma frequency is Drude's, unscreened. All electrons are taken to have one mean free path λ, which isn't calculated. Correlations that make electrons heavier are left out.", "These are the figures of the magnetic order that is given, and can change much with that order.", "The remaining notes are on the crystal's structure and ground state.", "r²SCAN can give a metal moments that are too large, or that the real one lacks, and can choose the wrong order."], "values": {"plasma_frequency_eV": 3.72, "rms_fermi_velocity_1e5_m_per_s": 4.41, "resistivity_times_mean_free_path_1e-16_ohm_m2": 16.5, "lowest_plasma_frequency_eV": 2.97, "highest_plasma_frequency_eV": 4.15, "resistivity_times_mean_free_path_along_best_axis_1e-16_ohm_m2": 13.3, "resistivity_times_mean_free_path_along_worst_axis_1e-16_ohm_m2": 24.4}, "structure": {"cell": {"a": 4.066, "b": 12.191, "c": 4.17}, "sites": [["Zr", "2a", 0, 0, 0], ["Ti", "4i", 0, 0.3266, 0], ["Al", "2c", 0.5, 0, 0.5], ["Al", "4j", 0, 0.1692, 0.5]], "relaxed_in": "r²SCAN", "starting_structure": "a calculated one from the Alexandria database"}, "ground_state": {"method": "r²SCAN", "program": "dft", "energy_above_hull_meV_per_atom": 21, "magnetic_order": "antiferromagnetic"}, "notes_on_the_results": {"notes": ["The plasma frequency is 4.15 eV along a, 3.93 along b and 2.97 along c, with a root mean square of 3.72. On their own k-mesh, these sums have 0.47 states per eV and atom at the Fermi level.", "The resistivity times λ is 13.3 × 10⁻¹⁶ Ω m² along a, 15.3 along b and 24.4 along c, with a harmonic mean of 16.5."]}, "run_times": {"this_property": ["r²SCAN single point with band energies, 5 runs (12 atoms, 480 k-points, spin-polarised): from 15 s (bands at 81 k-points) to 29 s (bands at 320 k-points) on 16 vCPUs (AMD EPYC), summing to 1.9 min.", "BoltzTraP2, band interpolation and Boltzmann transport, 3 runs (12 atoms, 18 bands): from 5 s (81 irreducible k-points) to 6 s (452 irreducible k-points) on 4 vCPUs (AMD EPYC), summing to 17 s.", "Together these used 31 vCPU-minutes."]}}